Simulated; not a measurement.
{"formula": "ZnH4C4O4", "space_group": "C2/c", "property": "band gap under pressure", "method": {"name": "r²SCAN, from cells of slightly less and more volume with the shape and atoms relaxed, at 0 K", "program": "dft", "known_error": "In our tests of r²SCAN on nine mostly stiff crystals without moments, the gap's dE/d ln V was on average 1.0 eV from the measured one and its dE/dP 7 meV per GPa, though a soft crystal's error per GPa can be many times that."}, "notes": ["The remaining notes are on the crystal's structure and ground state.", "The gap in r²SCAN is typically 20 to 30% too narrow, by our tests."], "caution": "Some of these results are doubtful; see the notes after them.", "values": {"gap_slope_with_pressure_meV_per_GPa": -419, "gap_slope_with_log_volume_eV": 2.59, "least_direct_gap_slope_with_log_volume_eV": 2.31, "hydrostatic_bulk_modulus_GPa": 6.2}, "structure": {"cell": {"a": 7.09, "b": 6.622, "c": 11.725, "beta": 102.52}, "sites": [["Zn", "4e", 0, 0.0177, 0.25], ["H", "8f", 0.1194, 0.3564, 0.5914], ["H", "8f", 0.2145, 0.4969, 0.4932], ["C", "8f", 0.0985, 0.4966, 0.5412], ["C", "8f", 0.1338, 0.3322, 0.1278], ["O", "8f", 0.0071, 0.1955, 0.1185], ["O", "8f", 0.2133, 0.1728, 0.7929]], "relaxed_in": "r²SCAN", "starting_structure": "a measured one from the Crystallography Open Database"}, "ground_state": {"method": "r²SCAN", "program": "dft", "energy_above_hull_meV_per_atom": 104, "band_gap_eV": 5.5, "magnetic_order": "none"}, "notes_on_the_results": {"notes": ["With 2% less and more volume (steps of 0.02 in ln V), and the shape and atoms relaxed, the pressure changes by +0.13 and −0.11 GPa, which is a bulk modulus of 6.2 GPa. Each 1% of volume changes a by 0.44%, b by −0.42% and c by 1.25%, and the angles too.", "The r²SCAN gap changes by −52 meV when squeezed and by +52 meV when stretched, so dE/d ln V is 2.59 eV and dE/dP is −418.6 meV per GPa.", "The least direct gap changes by −47 meV when squeezed and by +46 meV when stretched, so its dE/d ln V is 2.31 eV and its dE/dP is −373.2 meV per GPa.", "Its elastic constants give a hydrostatic bulk modulus of 6.8 GPa instead, so the modulus and any slopes are rough."]}, "run_times": {"this_property": ["r²SCAN relaxation in a fixed cell, 9 runs (26 atoms, 147 k-points): from 10 s (1 step) to 28 s (6 steps) on 16 vCPUs (AMD EPYC), summing to 3.2 min.", "r²SCAN single point with band energies, 3 runs (26 atoms, 48 k-points, bands at 54 k-points): 11 to 12 s each on 16 vCPUs (AMD EPYC), summing to 35 s.", "Together these used 60 vCPU-minutes."]}}